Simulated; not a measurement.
{"formula": "MgV2O2F6", "space_group": "C2", "property": "magnetic ground state among collinear orders", "method": {"name": "r²SCAN+U (U = 1 eV on V)", "program": "dft", "known_error": "On oxides and halides with a U in our tests, it told rightly whether a magnet has a net moment or is an antiferromagnet in 158 of 184, missed measured ordered moments by 0.3 μB on average, and gave an order to 10 of 11 that really have none. Its competing phases and elements may have used any of our builds. Put on one zero, their energies agreed within 0.13 meV per atom in nine of ten, but about one magnetic run in fifty ended in another state."}, "notes": ["The moments are spins alone, and a site's is that within a sphere whose radius is about 0.4 of its atom's shortest bond.", "In our tests on five chlorides and bromides, the gap in r²SCAN with a U was up to 1.5 eV too narrow. We have tested no fluoride, whose gap may be several eV too narrow.", "A U can give moments to a compound with one d electron that really has none, as it does the metal SrVO₃, and VO₂, whose ions really pair."], "caution": "Some of these results are doubtful; see the notes after them.", "values": {"magnetic_order": "ferromagnetic", "kind_of_order_is_decided_in_this_method": false, "net_moment_μB_per_formula_unit": 2.0, "magnetisation_T": 0.17, "site_moments_μB": {"V": 0.78, "O": -0.14}, "list_of_orders": [{"order": "spins opposed in none of the V–V pairs at 3.43 Å, none at 3.71 Å and all at 5.08 Å", "energy_meV_per_magnetic_atom": 0.0}, {"order": "parallel spins", "energy_meV_per_magnetic_atom": 0}, {"order": "spins opposed in none of the V–V pairs at 3.43 Å, half at 3.71 Å and half at 5.08 Å", "energy_meV_per_magnetic_atom": 1.8}, {"order": "spins opposed in none of the V–V pairs at 3.43 Å, all at 3.71 Å and all at 5.08 Å", "energy_meV_per_magnetic_atom": 3.6}, {"order": "spins opposed in all of the V–V pairs at 3.43 Å, none at 3.71 Å and all at 5.08 Å", "energy_meV_per_magnetic_atom": 43}]}, "structure": {"cell": {"a": 13.63, "b": 4.707, "c": 4.58, "beta": 108.3}, "sites": [["Mg", "2a", 0, 0, 0], ["V", "4c", 0.1963, 0.0792, 0.6752], ["O", "4c", 0.205, 0.3414, 0.4476], ["F", "4c", 0.0895, 0.2065, 0.8344], ["F", "4c", 0.0888, 0.8666, 0.3802], ["F", "4c", 0.2023, 0.745, 0.9653]], "relaxed_in": "r²SCAN+U (U = 1 eV on V)", "starting_structure": "a calculated one from the Materials Project"}, "ground_state": {"method": "r²SCAN+U", "program": "dft", "energy_above_hull_meV_per_atom": 88}, "notes_on_the_results": {"notes": ["By their coarse meshes of k-points, the list's energies can be several meV off.", "Another structure of this formula, one from the Materials Project in space group P1, lies 25 meV per atom below the crystal.", "The magnetic order is undecided, since the lowest states are too close to rank with confidence. One of them has opposed spins and no net moment, and the values are for another. The pairs that O bridges at over 140° are V–O–V at 3.43 Å (143°).", "This is the lowest state found from 12 collinear starts. The list's distances and energies, per V, are from rougher runs with fewer k-points, on the structure relaxed from parallel spins. With the full k-points, and relaxed only where that promised a gain, the best other state lies within 0.1 meV per V of it. The list leaves out further states, from +3.6 up.", "The electrons with a U may settle in several states, and this is the lowest that a search found in this cell."]}}